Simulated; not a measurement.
{"formula": "YHf2Co2", "space_group": "I4/mmm", "property": "electric field gradients and quadrupole couplings", "method": {"name": "r²SCAN", "program": "dft", "known_error": "In our tests on 74 crystals, 83 quadrupole couplings of various elements lay typically 10% from the measured ones, and within 25% four times in five, though small ones can be far off."}, "notes": ["The gradients are for atoms at rest. Vzz is the tensor's principal value of largest size. A coupling is the size of eQVzz/h, for the isotope's tabulated quadrupole moment Q (Stone, IAEA, INDC(NDS)-0833, 2021).", "Spin–orbit coupling is left out, which can move the gradients at and beside Hf. In our tests it moved some heavy elements' by next to nothing, and Bi's in Bi₂Se₃ by over half.", "The remaining notes are on the crystal's structure and ground state.", "r²SCAN puts the magnetic metals Cr, Fe and Co too low in energy beside many of their compounds, so one that has been made can seem unstable, most of all where that element is among its competing phases."], "caution": "Some of these results are doubtful; see the notes after them.", "structure": {"cell": {"a": 4.348, "c": 10.062}, "sites": [["Y", "2a", 0, 0, 0], ["Hf", "4d", 0, 0.5, 0.25], ["Co", "4e", 0, 0, 0.3909]], "relaxed_in": "r²SCAN", "starting_structure": "a calculated one from the Open Quantum Materials Database"}, "values": {"sites": {"Y": {"Vzz_1e21_V_per_m2": 4.79, "asymmetry": 0.0}, "Hf": {"Vzz_1e21_V_per_m2": 17.9, "asymmetry": 0.0, "isotope": "177Hf", "quadrupole_coupling_size_MHz": 1459, "highest_NQR_line_MHz": 313}, "Co": {"Vzz_1e21_V_per_m2": 0.48, "asymmetry": 0.0, "Vzz_axis": "along c (towards a neighbouring Co)", "isotope": "59Co", "quadrupole_coupling_size_MHz": 4.91, "highest_NQR_line_MHz": 1.05}}}, "ground_state": {"method": "r²SCAN", "program": "dft", "energy_above_hull_meV_per_atom": 192, "magnetic_order": "none"}, "notes_on_the_results": {"notes": ["At Co, a coarser mesh of k-points changes the gradient by 7%.", "By Löwdin's projections, Co's d orbitals hold 7.90 electrons, and dxy + dx²−y² − (dxz + dyz)/2 − dz² is +0.05, with z along the axis of Vzz. These counts move charge from anions to cations, so they compare only between sites with like neighbours, and to about 0.03 electron. A positive imbalance makes Vzz more positive, but uneven p orbitals, which aren't counted, often outweigh it.", "At Y and Hf, a coarser mesh of k-points may change the gradient by up to a quarter, or by 0.04 × 10²¹ V/m² where it is small."]}, "run_times": {"this_property": ["r²SCAN single point with electric field gradients, 2 runs (5 atoms): 25 s (2,025 k-points) and 46 s (4,096 k-points) on 4 vCPUs (AMD EPYC).", "r²SCAN single point (5 atoms, 972 k-points): 46 s on 4 vCPUs (Intel Xeon).", "Together these used 7.8 vCPU-minutes."]}}